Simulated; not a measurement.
{"formula": "Ca3Mg7Rh4", "space_group": "C2/m", "property": "electric field gradients and quadrupole couplings", "method": {"name": "r²SCAN", "program": "dft", "known_error": "In our tests on 74 crystals, 83 quadrupole couplings of various elements lay typically 10% from the measured ones, and within 25% four times in five, though small ones can be far off."}, "notes": ["The gradients are for atoms at rest. Vzz is the tensor's principal value of largest size. A coupling is the size of eQVzz/h, for the isotope's tabulated quadrupole moment Q (Stone, IAEA, INDC(NDS)-0833, 2021). A site's number counts its element's sites in the structure's order."], "structure": {"cell": {"a": 16.099, "b": 4.293, "c": 10.28, "beta": 124.77}, "sites": [["Ca", "2a", 0, 0, 0], ["Ca", "4i", 0.307, 0, 0.2927], ["Mg", "2c", 0, 0, 0.5], ["Mg", "4i", 0.1689, 0, 0.4215], ["Mg", "4i", 0.3139, 0, 0.9818], ["Mg", "4i", 0.4882, 0, 0.724], ["Rh", "4i", 0.1046, 0, 0.8117], ["Rh", "4i", 0.3276, 0, 0.7296]], "relaxed_in": "r²SCAN", "starting_structure": "a calculated one from the Alexandria database"}, "values": {"sites": {"Ca1": {"Vzz_1e21_V_per_m2": 1.03, "asymmetry": 0.45, "isotope": "43Ca", "quadrupole_coupling_size_MHz": 1.01, "highest_NQR_line_MHz": 0.213}, "Ca2": {"Vzz_1e21_V_per_m2": 3.3, "asymmetry": 0.15, "isotope": "43Ca", "quadrupole_coupling_size_MHz": 3.26, "highest_NQR_line_MHz": 0.696}, "Mg1": {"Vzz_1e21_V_per_m2": -3.05, "asymmetry": 0.08, "Vzz_axis": "towards a neighbouring Rh", "isotope": "25Mg", "quadrupole_coupling_size_MHz": 14.7, "highest_NQR_line_MHz": 4.4}, "Mg2": {"Vzz_1e21_V_per_m2": 1.23, "asymmetry": 0.19, "Vzz_axis": "at 67° to its shortest bond (to Rh)", "isotope": "25Mg", "quadrupole_coupling_size_MHz": 5.94, "highest_NQR_line_MHz": 1.77}, "Mg3": {"Vzz_1e21_V_per_m2": -0.51, "asymmetry": 0.56, "Vzz_axis": "at 50° to its shortest bond (to Rh)", "isotope": "25Mg", "quadrupole_coupling_size_MHz": 2.47, "highest_NQR_line_MHz": 0.704}, "Mg4": {"Vzz_1e21_V_per_m2": 1.82, "asymmetry": 0.52, "Vzz_axis": "at 79° to its shortest bond (to Rh)", "isotope": "25Mg", "quadrupole_coupling_size_MHz": 8.75, "highest_NQR_line_MHz": 2.51}, "Rh1": {"Vzz_1e21_V_per_m2": -2.06, "asymmetry": 0.46}, "Rh2": {"Vzz_1e21_V_per_m2": -2.18, "asymmetry": 0.36}}}, "ground_state": {"method": "r²SCAN", "program": "dft", "energy_above_hull_meV_per_atom": 52, "magnetic_order": "none"}, "notes_on_the_results": {"notes": ["At Ca1, Ca2, Rh1 and Rh2, a coarser mesh of k-points may change the gradient by up to a quarter, or by 0.04 × 10²¹ V/m² where it is small."]}, "run_times": {"this_property": ["r²SCAN single point with electric field gradients, 2 runs (14 atoms): 9 s (324 k-points) and 26 s (675 k-points) on 16 vCPUs (AMD EPYC)."]}}